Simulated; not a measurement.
{"formula": "Ag2TeS3", "space_group": "Cc", "property": "spontaneous polarisation and its reversal", "method": {"name": "r²SCAN, with a search for a non-polar structure from which the Berry phase could be followed, at 0 K", "program": "The DFT code, with our own scripts for that search"}, "notes": ["The reference was relaxed with its symmetry held, and is given with its own axes, origin and order of sites.", "The values leave out spin–orbit coupling.", "The remaining notes are on the crystal's structure and ground state.", "r²SCAN puts Cu's and Ag's filled d levels too high, so such a compound's gap is typically 0.6 to 1.1 eV too narrow, and can close."], "caution": "Some of these results are doubtful; see the notes after them.", "structure": {"cell": {"a": 6.831, "b": 11.555, "c": 7.996, "beta": 115.89}, "sites": [["Ag", "4a", 0, 0.0501, 0], ["Ag", "4a", 0.0033, 0.2802, 0.4541], ["Te", "4a", 0.0154, 0.3956, 0.986], ["S", "4a", 0.2317, 0.2289, 0.101], ["S", "4a", 0.2604, 0.4598, 0.6804], ["S", "4a", 0.2814, 0.128, 0.6374]], "relaxed_in": "r²SCAN", "starting_structure": "a measured one from the Crystallography Open Database"}, "values": {"spontaneous_polarisation_μC_per_cm2": null, "switching_barrier_upper_bound_meV_per_atom": null, "polar_well_depth_upper_bound_meV_per_atom": null, "ideal_switching_field_upper_bound_MV_per_cm": null, "reference_energy_above_the_crystal_meV_per_atom": 69.0, "reference_structure": {"space_group": "C2/c", "cell": {"a": 6.748, "b": 11.584, "c": 6.645, "beta": 109.74}, "sites": [["Ag", "4e", 0, 0.2457, 0.25], ["Ag", "4e", 0, 0.9124, 0.25], ["Te", "4e", 0, 0.5815, 0.25], ["S", "4c", 0.25, 0.25, 0], ["S", "8f", 0.2429, 0.422, 0.5053]]}}, "ground_state": {"method": "r²SCAN", "program": "dft", "energy_above_hull_meV_per_atom": 0, "magnetic_order": "none"}, "notes_on_the_results": {"notes": ["No polarisation or barrier is given. The reference is a non-polar structure halfway to the reversed crystal, but it has no gap, or one under 0.15 eV, in r²SCAN (whose gaps are usually too narrow). Routes that move the atoms far, as a large turn of a group does, or that shear the cell much, as sliding layers do, aren't tried.", "With no path to it, a reference this high says little of how firmly the crystal is polar, and no depth is given for the polar well."], "on_the_method": {"known_error": "In our tests on eight crystals a second program repeated the reference's energy within about 4 meV per atom, but those references all had sound paths to their crystals, and lay less than 200 meV per atom above them."}}, "run_times": {"this_property": ["r²SCAN relaxation (12 atoms, 36 k-points, 11 steps): 66 s on 4 vCPUs (AMD EPYC).", "r²SCAN relaxation (12 atoms, 180 k-points, 6 steps): 28 s on 16 vCPUs (AMD EPYC).", "r²SCAN single point (12 atoms, 448 k-points): 10 s on 16 vCPUs (AMD EPYC).", "Together these used 15 vCPU-minutes."]}}